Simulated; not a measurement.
{"formula": "Mg2Sn2As3P", "space_group": "C2", "property": "surface energy and band edges", "of": {"face": "(3 1 -1)", "terminations": ["As3P, with Mg2Sn2 at 0.86 Å beneath it as cut", "Mg2Sn2, with As3P at 0.86 Å beneath it as cut"]}, "method": {"name": "r²SCAN+rVV10 on a slab", "program": "dft"}, "notes": ["The cut breaks 3.2 Mg–As (2.60 to 2.61 Å), 1.6 Sn–As (2.60 Å) and 1.6 Sn–P (2.53 Å) bonds per nm², for the two new faces together.", "The slab's two sides differ, so its energy and stress are their means, and any pair of numbers is in the order of the terminations.", "The slab is bare and stoichiometric. A learned potential (PET-OMat) chose its cut.", "The values leave out spin–orbit coupling.", "The remaining notes are on the crystal's structure and ground state.", "The gap in r²SCAN+rVV10 is typically 20 to 30% too narrow, by our tests."], "caution": "Some of these results are doubtful; see the notes after them.", "values": {"mean_surface_energy_J_per_m2": null, "ionisation_energy_eV": null, "electron_affinity_eV": null}, "structure": {"cell": {"a": 13.186, "b": 6.044, "c": 6.004, "beta": 116.86}, "sites": [["Mg", "4c", 0.121, 0, 0.8629], ["Sn", "4c", 0.1242, 0.5105, 0.3777], ["As", "2a", 0, 0.2578, 0], ["As", "4c", 0.2502, 0.2579, 0.7533], ["P", "2b", 0, 0.7493, 0.5]], "relaxed_in": "r²SCAN+rVV10", "starting_structure": "a calculated one from the Open Quantum Materials Database", "slab": {"atoms": 40, "thickness_A": 17.2, "surface_cell": {"a": 7.27, "b": 8.52, "gamma": 89.9}}}, "ground_state": {"method": "r²SCAN+rVV10", "program": "dft", "energy_above_hull_meV_per_atom": 2, "magnetic_order": "none"}, "notes_on_the_results": {"notes": ["As cut, the slab has an electric field inside, from a polar cut or from charge that passes between its sides, and it wasn't relaxed. Another termination of this face needn't have one. Such a field tilts a slab's levels, and makes its energy depend on its thickness. So its figures are unreliable, and none is given as a value."], "on_the_method": {"known_error": "None applies, since it gives no value."}}, "run_times": {"this_property": ["The learned potential PET-OMat, first guess at the structure, which DFT may not use (8 atoms): 8 s on 4 vCPUs (Intel Xeon).", "The learned potential PET-OMat, screening and relaxations of candidate slabs, 4 runs (at most 128 atoms): from 46 s (1 face) to 2.6 min (15 faces) on 16 vCPUs, summing to 5.1 min.", "r²SCAN+rVV10 single point, 31 runs: from 7 s (16 atoms, 30 k-points) to 4.8 min (64 atoms, 40 k-points, cell with vacuum) on 16 vCPUs (Intel Xeon), summing to 44 min.", "r²SCAN+rVV10 single point, 8 runs: from 13 s (8 atoms, 63 k-points) to 2.2 min (48 atoms, 15 k-points, cell with vacuum) on 4 vCPUs (Intel Xeon), summing to 5.8 min.", "r²SCAN+rVV10 relaxation in a fixed cell (48 atoms, 6 k-points, cell with vacuum, 6 steps): 2.5 min on 4 vCPUs (Intel Xeon 6975P-C).", "r²SCAN+rVV10 relaxation in a fixed cell, 10 runs (cell with vacuum): from 57 s (24 atoms, 9 k-points, 10 steps) to 3.5 min (64 atoms, 8 k-points, 7 steps) on 16 vCPUs (Intel Xeon), summing to 16 min.", "r²SCAN+rVV10 single point with band energies, 4 runs (64 atoms, cell with vacuum): from 2.7 min (8 k-points, bands at 14 k-points) to 4.0 min (12 k-points, bands at 17 k-points) on 16 vCPUs (Intel Xeon), summing to 14 min.", "r²SCAN+rVV10 single point with band energies, 2 runs (8 atoms, bands at 1 k-point): 9 s (32 k-points) and 13 s (75 k-points) on 4 vCPUs (Intel Xeon).", "HSE06 single point with band energies (8 atoms, 75 k-points, bands at 3 k-points): 33 s on 16 vCPUs (AMD EPYC).", "HSE06 single point, 5 runs (cell with vacuum): from 1.7 min (48 atoms, 2 k-points) to 5.6 min (48 atoms, 6 k-points) on 16 vCPUs (Intel Xeon), summing to 18 min.", "Together these used 26 vCPU-hours.", "These runs were for 7 cuts of its faces together."]}}